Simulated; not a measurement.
{"fragment": "CH3CH(CH3)NCCH3", "formula": "C5H10N", "face": "θ-CuAl₂(101)", "about": "Part of a network of reactions for the thermal atomic layer deposition of CuAl2 on itself. The slab was cut from the crystal at rev-vdW-DF2's lattice (a = 6.044, c = 4.870 Å), and is 6.3 Å thick, with its lowest 42% of atoms held and Al and Cu outermost. In rev-vdW-DF2 its surface energy is 20% above that of the lowest face that was tried, (001), at chemical potentials midway between those of the film's equilibria with its two neighbouring solids. In rev-vdW-DF2's tests of this slab with Cl, CO and an adatom, a finer k-mesh than the energies' moved an energy of adsorption by up to 0.03 eV (2.5%), a wider cell (where the site was the same) by 0.01 eV (1.1%), and more held layers by 0.11 eV (10.4%), where the percentages are of those energies' mean size. By rev-vdW-DF2's static energies this ending would take up more Al even at the film's Al-poor limit, so a lone fragment here binds to a face that would probably be partly covered. The film is taken to be this form of the crystal, though it may grow in another, or be amorphous.", "method": "Plane-wave PAW DFT. rev-vdW-DF2 made the structures and vibrations, from starts that learned potentials proposed, and r²SCAN+rVV10, optB88-vdW and RPBE are single points on those structures. optB88-vdW is close kin to rev-vdW-DF2, so their agreement shows little, and RPBE has no dispersion, so it binds large fragments too weakly. A star marks what is adsorbed. Each fragment is alone in its cell on a clean face, where a film that grows is crowded and rough. Energies are electronic, with no zero-point energy unless they say so. The slab is Al48Cu24, with its lowest 30 atoms held, in a cell of 1.41 nm² by 25 Å, with a dipole correction. Its k-mesh is 2×2 shifted for structures and 3×3 shifted for energies, which are extrapolated from a Gaussian smearing of 0.2 eV. Each energy had a search for lower electronic states. rev-vdW-DF2's also tested for a magnet, and the other methods have spin only where it found one. Free molecules and solids were relaxed in rev-vdW-DF2 too, in cells and meshes of their own, and each method has one cutoff for them and the slab. Atoms count as bonded within 1.22 times the sum of their covalent radii plus 0.1 Å, and hollows of different stacking aren't told apart. Wavenumbers are with the slab held still, so by the reduced mass the stretch of a bond to one of its atoms is too low, by up to about half where that atom is much the lighter.", "search": "The learned potential PET-MAD relaxed 112 starts, which were made by docking it at random sites. It then tried 96 changes to the lowest. Another learned potential relaxed 144 more starts. DFT relaxed 5 of the proposed structures.", "known_errors": ["Against 9 binding energies of H, O and small molecules on Ru, Rh and Ir, derived from measurements, the mean absolute error was 0.33 eV (29% of the mean size) in rev-vdW-DF2, 0.49 (43%) in r²SCAN+rVV10, 0.33 (29%) in optB88-vdW and 0.29 (25%) in RPBE. In rev-vdW-DF2, all of them were too strong. RPBE's error is mostly that of NH₃ and two alkanes, which it binds too weakly or not at all. In rev-vdW-DF2, 7 differences between them of over 0.2 eV (0.61 on average) were 25% off, and 100% had the right sign. So rev-vdW-DF2 missed our pass mark (0.2 eV and 25%, with differences under 50% off and 85% right in sign). Trends between faces are barely tested. No measured case had a halogen, a precursor or a large ligand, or was on Mo or a compound.", "A random 75 early fragments were searched again, about three times as hard and from another seed. In rev-vdW-DF2 that found a state over 0.1 eV lower (3% of a mean formation energy) in 6 of them, by at most 0.8 eV. The larger ones among them had had about 50 to 65 starts on PET-MAD, where later ones have 112."], "formation_energy_eV": {"reaction": "5 CH4(g) + NH3(g) → CH3CH(CH3)NCCH3* + 6.5 H2(g)", "rev-vdW-DF2": 3.54, "r²SCAN+rVV10": 3.97, "optB88-vdW": 3.4, "RPBE": 5.39, "range": "1.99 eV, 49% of their mean size (0.57 eV without RPBE)", "signs": "agree"}, "in_rev-vdW-DF2": {"bonded": "C to 1 Al and 1 Cu; N to 1 Al", "bonds_to_the_slab_Å": {"C5–Al(s)": [2.06], "C5–Cu(s)": [2.28], "N6–Al(s)": [1.95]}, "own_bonds_Å": {"C1–C5": 1.51, "C5–N6": 1.34, "N6–C7": 1.49, "C7–C9": 1.53, "C7–C13": 1.53}, "bader_charge_e": -1.04, "bader_charges_e": {"C1": -0.0, "C5": -0.09, "N6": -1.35, "C7": 0.32, "C9": 0.01, "C13": 0.01}, "work_function_eV": {"clean": 4.6, "with_it": 3.88}, "d_band_centre_of_the_bonded_atoms_when_clean_eV": -3.3, "largest_move_of_a_slab_atom_Å": 0.37, "poses_and_their_eV_above_it_on_the_structures_mesh": [["C to 1 Al and 1 Cu; N to 1 Al", 0.0], ["C to 1 Cu; N to 1 Al", 0.08], ["C to 1 Al and 1 Cu; N to 1 Al", 0.21]], "structure_Å": "C1 0.00 0.00 2.40; H2 -0.50 -0.79 2.99; H3 0.96 -0.40 2.04; H4 0.23 0.83 3.09; C5 -0.82 0.51 1.25; N6 -2.07 0.96 1.45; C7 -2.72 0.94 2.79; H8 -1.98 0.59 3.52; C9 -3.13 2.36 3.18; H10 -3.90 2.76 2.50; H11 -3.54 2.36 4.20; H12 -2.27 3.05 3.16; C13 -3.90 -0.03 2.78; H14 -4.68 0.31 2.09; H15 -4.34 -0.08 3.79; H16 -3.58 -1.04 2.48; Al(s) 0.16 0.89 -0.52; Cu(s) -1.76 -0.87 -0.30; Al(s) -2.99 1.68 -0.12"}, "run_times": ["a search for a fragment's poses with the learned potential PET-MAD (88 atoms): 1,096 s on 16 vCPUs (Intel Xeon).", "relaxations with a learned potential, and not DFT (88 atoms): 30 s on one shared H100.", "rev-vdW-DF2 relaxation of a slab, 6 runs (72 to 88 atoms): 53 to 708 s each on 16 vCPUs (AMD EPYC, Intel Xeon).", "rev-vdW-DF2 single point on a slab, with a search for lower electronic states, 4 runs (72 to 88 atoms): 18 to 337 s each on 16 vCPUs (AMD EPYC, Intel Xeon).", "r²SCAN+rVV10 single point on a slab, with a search for lower electronic states, 2 runs (72 to 88 atoms): 322 to 367 s each on 16 vCPUs (Intel Xeon).", "optB88-vdW single point on a slab, with a search for lower electronic states, 2 runs (72 to 88 atoms): 32 to 56 s each on 16 vCPUs (AMD EPYC, Intel Xeon).", "RPBE single point on a slab, with a search for lower electronic states, 2 runs (72 to 88 atoms): 27 to 101 s each on 16 vCPUs (AMD EPYC, Intel Xeon).", "rev-vdW-DF2 force constants of an adsorbate by finite differences in the DFT code, 3 runs (88 atoms): 462 to 846 s each on 16 vCPUs (AMD EPYC, Intel Xeon)."]}